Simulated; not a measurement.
{"formula": "Sc3MgHf2", "space_group": "P4/mmm", "property": "optical response and colour of a metal", "method": {"name": "r²SCAN", "program": "dft", "known_error": "In our tests on 21 metals, its reflectance near 633 nm missed the measured one by 4 percentage points in the median, but by 19 to 28 in copper, TiN and AuAl₂, and in an earlier test by 38 in VN."}, "notes": ["The spectrum is that of independent particles, without local fields or spin–orbit coupling. The free electrons' damping isn't calculated, but taken as 0.1 eV. The transitions between bands are smeared by 0.1 eV, and their lifetimes, which would smooth peaks and dips, are left out.", "A reflectance is a flat surface's at normal incidence, and the colour is that of its mirror reflection in daylight. They and ε are means over polarisations. The film is free-standing and has that mean ε, and the sunlight is AM1.5G. The sphere is far smaller than the wavelength, and a value for a range is a mean over photon energy. The dip is the lowest clear local minimum from 390 to 750 nm, and its place is only rough.", "The lowest plasmon is taken as the first energy at which ε₁ rises through zero with an ε₂ under 2, or under 5 if that zero is sharp. The strongest peak of energy loss can lie far higher. Over 8 eV ε₁ often grazes zero, so the plasmon can be many eV wide, and another zero could have counted. Its energy hasn't been tested against measurement."], "structure": {"cell": {"a": 3.218, "c": 13.568}, "sites": [["Sc", "1a", 0, 0, 0], ["Sc", "2g", 0, 0, 0.3288], ["Mg", "1d", 0.5, 0.5, 0.5], ["Hf", "2h", 0.5, 0.5, 0.1711]], "relaxed_in": "r²SCAN", "starting_structure": "a calculated one from the Alexandria database"}, "values": {"unscreened_plasma_energy_of_free_electrons_eV": 2.97, "least_unscreened_plasma_energy_over_polarisations_eV": 1.66, "polarisation_of_plasmon_and_onset": "across c", "lowest_plasmon_eV": 14.28, "interband_onset_eV": null, "reflectance_percent": {"450 nm": 50, "550 nm": 56, "633 nm": 55, "650 nm": 55}, "permittivity_at_633_nm": {"ε1": -2.7, "ε2": 18}, "dip_in_reflectance": {"wavelength_nm": 420, "reflectance_percent": 44}, "interband_ε2": {"0.5 eV": 70, "0.75 eV": 54, "1 eV": 43, "1.25 eV": 30, "1.5 eV": 21, "2 eV": 18, "3 eV": 10, "5 eV": 6.3}, "plasmonic_quality_−ε1/ε2_at_633_nm": 0.15, "colour_CIELAB": {"L*": 79, "a*": -2, "b*": 5, "C*": 6}, "sunlight_absorbed_by_an_opaque_piece_percent": 40, "daylight_through_a_10_nm_film_percent": 28, "width_of_hyperbolic_range_eV": 0.0, "absorption_of_a_small_sphere_in_water_um2_per_um3": {"400 to 700 nm": 21, "700 to 1350 nm": 5.7}, "mean_interband_ε2_from_800_to_2500_nm": 42}, "ground_state": {"method": "r²SCAN", "program": "dft", "energy_above_hull_meV_per_atom": 38, "magnetic_order": "none"}, "notes_on_the_results": {"notes": ["The free electrons' plasma energy is 2.97 eV (3.4 across c and 1.7 along c). The plasmon is given for light polarised across c, where the crystal conducts best. With the transitions between bands, the lowest plasmon lies at 14.28 eV, where that polarisation's ε₁ rises through zero and ε₂, with the free electrons' part, is 0.37.", "For light polarised across c, the ε₂ of the transitions between bands is already over 1 at 0.3 eV, the lowest energy that is looked at, so no onset is given. A clear window, in which it stays under 1 just above the plasmon, is looked for only where the plasmon lies under 5 eV.", "At 633 nm, depending on the polarisation, it reflects 54% across c and 57% along c, a contrast of 3 points.", "The absorption of a small sphere of it in water has no strong, clear peak between 0.5 and 5 eV, but rises to 80 μm² per μm³ by 5 eV. The sphere's plasmon needs ε₁ near −3.5 and a small ε₂.", "From 0.3 eV, the lowest energy that is looked at, to 0.93 eV, ε₁ is negative for one polarisation and positive for another. But to count as hyperbolic it has to be larger in size than ε₂ in both, and no such range is 0.05 eV wide. Within that stretch it comes nearest at 0.30 eV, where ε is −73 + 125i across c and 48 + 82i along c."]}, "run_times": {"this_property": ["r²SCAN single point with independent-particle optics (6 atoms, 400 k-points, 114 bands, k·p interpolation between the k-points): 55 s on 4 vCPUs (AMD EPYC)."]}}